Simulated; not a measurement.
{"formula": "YPtAl5", "space_group": "P4/mmm", "property": "Bader charges", "method": {"name": "r²SCAN, with Bader's analysis of the density", "program": "our DFT code", "known_error": "In our tests on over 100 crystals, our DFT code's and VASP's mean charges of an element differed by 0.01 e in the median, and by about 0.3 e at most, in perchlorates, where our DFT code's match a calculation with all the electrons."}, "notes": ["Sites are numbered by element in the order of the structure's list, and are given only where an element's atoms differ by 0.05 e or more.", "A Bader charge is not an oxidation state: in a salt it's usually smaller, and in an alloy it also counts how the atoms share the space.", "Our own script averages the atoms' charges, and gives any maximum of the density on a bond between two like atoms of a non-metal or metalloid to those atoms.", "Electrons between the atoms, as in an electride, count as an atom's unless the density has a maximum there.", "The values leave out spin–orbit coupling."], "structure": {"cell": {"a": 4.3, "c": 6.899}, "sites": [["Y", "1a", 0, 0, 0], ["Pt", "1b", 0, 0, 0.5], ["Al", "1c", 0.5, 0.5, 0], ["Al", "4i", 0, 0.5, 0.2998]], "relaxed_in": "r²SCAN", "starting_structure": "a calculated one from the Alexandria database"}, "values": {"mean_charges_e": {"Y": 1.31, "Pt": -4.62, "Al": 0.66}, "charges_of_unlike_sites_e": {"Al1": -0.38, "Al2": 0.92}, "mean_basin_volumes_Å3": {"Y": 15.4, "Pt": 39.8, "Al": 14.5}}, "ground_state": {"method": "r²SCAN", "program": "our DFT code", "energy_above_hull_meV_per_atom": 59, "magnetic_order": "none"}, "run_times": {"this_property": ["Our DFT code, r²SCAN single point with Bader charges (7 atoms, 640 k-points): 19 s on 4 vCPUs (Intel Xeon)."]}}